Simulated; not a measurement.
{"formula": "ZnSb2O6", "space_group": "P4_2/mnm", "property": "relaxed structure and ground state", "method": {"name": "AM05", "program": "VASP 6.6.1", "in_general": "The crystal is relaxed with density functional theory in VASP, a plane-wave PAW code, using AM05, a GGA functional, with spin. DFT starts from a learned potential's guess (PET-MAD or PET-OMat) where that lies near the starting structure, and from the starting structure too where the guess goes far. A few collinear magnetic orders are tried wherever a moment survives, and the relaxation keeps the starting symmetry unless such an order lowers it. All this is at 0 K, for perfectly ordered crystals, without zero-point energy, spin–orbit coupling, a Hubbard U or long-range dispersion forces. VASP gives the energies, forces and stresses, and our own optimiser moves the atoms and the cell, with the stress corrected for the finite cutoff."}, "structure": {"cell": {"a": 4.704, "c": 9.326}, "sites": [["Zn", "2a", 0, 0, 0], ["Sb", "4e", 0, 0, 0.3322], ["O", "4f", 0.3107, 0.3107, 0], ["O", "8j", 0.3018, 0.3018, 0.3278]], "relaxed_in": "AM05", "starting_structure": "a measured one from the Crystallography Open Database", "before_relaxation": {"space_group": "P4_2/mnm", "cell": {"a": 4.664, "c": 9.263}, "sites": [["Zn", "2a", 0, 0, 0], ["Sb", "4e", 0, 0, 0.3322], ["O", "4f", 0.315, 0.315, 0], ["O", "8j", 0.304, 0.304, 0.325]]}}, "values": {"volume_Å3_per_atom": 11.46, "density_g_per_cm3": 6.52, "band_gap_eV": 0.84, "least_direct_gap_eV": 0.84, "magnetic_order": "none"}, "measured": ["Measured at an unlisted temperature: a = 4.664 Å and c = 9.263 Å (Ercit et al., The Canadian Mineralogist, 2002; COD 9004697). The relaxed volume is 2.4% larger. In the measured cell, the relaxed fractional coordinates put every atom within 0.03 Å of its measured place."], "notes_on_the_results": {"notes": ["Relaxed ZnSb₂O₆: space group P4_2/mnm, 18 atoms in the primitive cell, 11.46 Å³ per atom, 6.52 g/cm³", "Neighbours: Zn has 6 O (2 at 2.07 and 4 at 2.08 Å) [ZnO₆ octahedron, angles 79 to 101°]. Sb has 6 O (2 at 1.99 and 4 at 2.01 Å) [SbO₆ octahedron, angles 78 to 100°]. O1 has 2 Sb at 2.01 Å and 1 Zn at 2.07 Å. O2 has 2 Sb at 1.99 and 2.01 Å and 1 Zn at 2.08 Å. The shortest Zn–Sb distance is 3.10 Å and Sb–Sb 3.13 Å.", "Elemental O couldn't be calculated in AM05, so there is no formation energy.", "Magnetism: no moments survive from a start with parallel spins.", "Band gap (AM05): 0.84 eV, direct, at Γ."]}, "run_times": {"this_calculation": ["VASP, AM05 single point, 3 runs (18 atoms): from 39 s (100 k-points) to 49 s (32 k-points, spin-polarised, light settings) on 32 vCPUs (Intel Xeon), summing to 2.3 min.", "The learned potential PET-OMat, finite-difference Hessian to precondition DFT's relaxation (18 atoms): 10 s on 4 vCPUs (AMD EPYC).", "VASP, AM05 relaxation (18 atoms, 75 k-points, 3 steps): 1.9 min on 32 vCPUs (AMD EPYC).", "VASP, AM05 single point with band energies (18 atoms, 100 k-points, bands at 87 k-points): 3.6 min on 32 vCPUs (AMD EPYC).", "Together these used 4.2 vCPU-hours."]}}